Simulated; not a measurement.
{"formula": "LiSn2Br6", "space_group": "Pnnm", "property": "orbital make-up of the electronic states", "method": {"name": "r²SCAN+rVV10, with Löwdin's projections of the states", "program": "our DFT code", "known_error": "In our tests on 61 crystals, our DFT code and VASP agreed within 0.05 eV on a centre and 1 point on a share nine times in ten, but another choice of orbitals often changes a share by 10 to 60% of itself, and typically moves a centre by 0.1 eV, or by 0.3 for an early metal's d and 0.7 for a metal's p."}, "notes": ["Our DFT code projects the states on free atoms' orbitals, made orthogonal by Löwdin's method, and our own script averages over energy, so counts and shares are approximate.", "A shell's centre is the mean energy of the middle 80% of its filled states, over all its element's atoms, and its marks are the means around their 10% and 90% points. Its count includes its share of the bonds, so a formally empty shell has one too.", "Energies are from the Fermi level, and states are counted down to −17 eV. A shell may have gaps between its marks, so its centre is a mean and needn't be a level. Weight in a distant band can pull a mark far out, and the centre too.", "Densities of states are of both spins, and are converged to about 5%, except beside narrow peaks and in dips. Those at the Fermi level are averaged over about 0.1 eV, so beside a steep edge they take in its tail.", "The rest of the states lies in shells that aren't named, such as most elements' outer s, or in no orbital, as between the atoms. Most metals' empty p shells aren't projected on, so their neighbours' counts and shares take in part of that weight.", "These states are calculated without spin–orbit coupling, which would split Br 4p and Sn 5p."], "caution": "The crystal's structure or ground state is in some doubt; see the notes after the results.", "structure": {"cell": {"a": 6.575, "b": 7.054, "c": 11.873}, "sites": [["Li", "2a", 0, 0, 0], ["Sn", "4f", 0, 0.5, 0.1731], ["Br", "4g", 0.2373, 0.3216, 0], ["Br", "8h", 0.243, 0.8283, 0.1619]], "relaxed_in": "r²SCAN+rVV10", "starting_structure": "a calculated one from the Alexandria database"}, "values": {"filled_shells": {"Sn 5s": {"electrons_per_atom": 1.8, "centre_eV": -5.7, "lower_mark_eV": -9.2, "upper_mark_eV": -0.3}, "Sn 5p": {"electrons_per_atom": 1.6, "centre_eV": null, "lower_mark_eV": null, "upper_mark_eV": -2.7}, "Br 4p": {"electrons_per_atom": 5.4, "centre_eV": -2.77, "lower_mark_eV": -4.7, "upper_mark_eV": -1.5}}, "states_at_the_fermi_level_per_eV_per_atom": 0.32, "mean_states_per_eV_per_atom_in_ranges_from_the_fermi_level": {"−1.5 to 0 eV": 0.22, "−0.3 to 0 eV": 0.37, "0 to 0.3 eV": 0.26, "0 to 1.5 eV": 0.074}, "shares_at_the_fermi_level_percent": {"Br 4p": 61, "Sn 5s": 33, "Sn 5p": 3, "the rest": 3}, "states_at_the_fermi_level_per_eV_per_atom_of_its_element": {"Sn 5s": 0.48, "Sn 5p": 0.043, "Br 4p": 0.29}}, "ground_state": {"method": "r²SCAN+rVV10", "program": "our DFT code", "energy_above_hull_meV_per_atom": 72, "magnetic_order": "none"}, "notes_on_the_results": {"notes": ["Part of Sn 5p lies far down, among the s bands, which pull its lower mark down to −15.1 eV, and can pull its centre too, which comes out at −5.46 eV, so neither is given as a value.", "Within 1.5 eV of the Fermi level the density of states, per eV and atom and averaged over about 0.1 eV, is highest (0.54) at −0.55 eV. It stays above half of that from −0.78 to −0.38 eV. Within 1.5 eV of the Fermi level it is lowest (0.000) at the upper end of that range.", "The remaining notes are on the crystal's structure and ground state.", "In our runs, under 1% of the halogen-rich crystals that began from a measured structure were metals without moments. So the real crystal may distort, split its valences or take moments, and have a gap, though HSE06 seldom opened one in such a metal's own structure."]}, "run_times": {"this_property": ["Our DFT code, r²SCAN+rVV10 single point with density of states (18 atoms, 90 k-points, 600-point k-mesh for the density of states): 92 s on 16 vCPUs (Intel Xeon)."]}}